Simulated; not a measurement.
{"formula": "ZrSe2", "space_group": "P-3m1", "property": "relaxed structure and ground state", "method": {"name": "rVV10", "program": "VASP 6.6.1", "in_general": "The crystal is relaxed with density functional theory in VASP, a plane-wave PAW code, using rVV10, a nonlocal van der Waals functional, with spin. DFT starts from a learned potential's guess (PET-MAD or PET-OMat) where that lies near the starting structure, and from the starting structure too where the guess goes far. A few collinear magnetic orders are tried wherever a moment survives, and the relaxation keeps the starting symmetry unless such an order lowers it. All this is at 0 K, for perfectly ordered crystals, without zero-point energy, spin–orbit coupling or a Hubbard U. VASP gives the energies, forces and stresses, and our own optimiser moves the atoms and the cell, with the stress corrected for the finite cutoff."}, "values": {"volume_Å3_per_atom": 26.15, "density_g_per_cm3": 5.27, "formation_energy_eV_per_atom": -1.309, "band_gap_eV": 0.23, "least_direct_gap_eV": 0.96, "magnetic_order": "none"}, "structure": {"cell": {"a": 3.826, "c": 6.19}, "sites": [["Zr", "1a", 0, 0, 0], ["Se", "2d", "1/3", "2/3", 0.2586]], "relaxed_in": "rVV10", "starting_structure": "a calculated one from the Materials Project", "before_relaxation": {"space_group": "P-3m1", "cell": {"a": 3.811, "c": 6.4}, "sites": [["Zr", "1a", 0, 0, 0], ["Se", "2d", "1/3", "2/3", 0.2441]]}}, "notes_on_the_results": {"notes": ["Relaxed ZrSe₂: space group P-3m1, 3 atoms in the primitive cell, 26.15 Å³ per atom, 5.27 g/cm³", "Neighbours: Zr has 6 Se at 2.73 Å [ZrSe₆ octahedron]. Se has 3 Zr at 2.73 Å. The shortest Zr–Zr distance is 3.83 Å.", "The strongest bonds, judged by their lengths, form layers, and the shortest contact between those is Se–Se at 3.72 Å.", "Formation energy: −1.309 eV per atom, from hcp Zr (space group P6_3/mmc) and trigonal Se (space group P3_121).", "Magnetism: no moments survive from a start with parallel spins.", "Band gap (rVV10): 0.23 eV, indirect, from Γ to L. The least direct gap is 0.96 eV, at Γ."]}, "run_times": {"this_calculation": ["VASP, rVV10 single point, 2 runs (3 atoms): 20 s (75 k-points, spin-polarised, light settings) and 31 s (288 k-points) on 16 vCPUs.", "The learned potential PET-OMat, finite-difference Hessian to precondition DFT's relaxation, 3 runs (3 atoms): 11 to 13 s each on 4 vCPUs (AMD EPYC), summing to 36 s.", "VASP, rVV10 relaxation, 3 runs (3 atoms): from 25 s (144 k-points, 3 steps) to 97 s (144 k-points, 5 steps) on 16 vCPUs, summing to 2.9 min.", "VASP, rVV10 single point with band energies (3 atoms, 288 k-points, bands at 235 k-points): 47 s on 16 vCPUs (AMD EPYC).", "Together these used 75 vCPU-minutes."]}}